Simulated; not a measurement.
{"formula": "NSe2", "space_group": "P1", "property": "band gap under pressure", "method": {"name": "r²SCAN+rVV10, from cells of slightly less and more volume with the shape and atoms relaxed, at 0 K", "program": "dft", "known_error": "In our tests of r²SCAN on nine mostly stiff crystals without moments, the gap's dE/d ln V was on average 1.0 eV from the measured one and its dE/dP 7 meV per GPa, though a soft crystal's error per GPa can be many times that."}, "notes": ["Its molecules, chains or layers are only weakly bound to one another, so the modulus, and any slope per GPa, is rough.", "The remaining notes are on the crystal's structure and ground state.", "The gap in r²SCAN+rVV10 is typically 20 to 30% too narrow, by our tests."], "caution": "Some of these results are doubtful; see the notes after them.", "values": {"gap_slope_with_pressure_meV_per_GPa": null, "gap_slope_with_log_volume_eV": null, "least_direct_gap_slope_with_log_volume_eV": 0.94, "hydrostatic_bulk_modulus_GPa": 4.8}, "structure": {"cell": {"a": 4.513, "b": 5.789, "c": 7.069, "alpha": 68.32, "beta": 78.97, "gamma": 90.04}, "sites": [["N", "1a", 0, 0, 0], ["N", "1a", 0.2155, 0.1086, 0.9667], ["Se", "1a", 0.3373, 0.0648, 0.4414], ["Se", "1a", 0.5075, 0.734, 0.6882], ["Se", "1a", 0.6919, 0.4179, 0.2838], ["Se", "1a", 0.8654, 0.5264, 0.5298]], "relaxed_in": "r²SCAN+rVV10", "starting_structure": "a calculated one from the Open Quantum Materials Database"}, "ground_state": {"method": "r²SCAN+rVV10", "program": "dft", "energy_above_hull_meV_per_atom": 62, "band_gap_eV": 1.15, "magnetic_order": "none"}, "notes_on_the_results": {"notes": ["With 2% less and more volume (steps of 0.02 in ln V), and the shape and atoms relaxed, the pressure changes by +0.10 and −0.09 GPa, which is a bulk modulus of 4.8 GPa. Each 1% of volume changes a by 0.59%, b by −0.28% and c by 0.40%, and the angles too.", "The r²SCAN+rVV10 gap changes by −35 meV when squeezed and by +22 meV when stretched. Those make no single slope, as the bottom of the conduction bands moves to another k-point when squeezed. The squeezed side alone gives a dE/d ln V of 1.75 eV and the stretched side 1.12, and neither counts as a result.", "The least direct gap changes by −18 meV when squeezed and by +20 meV when stretched, so its dE/d ln V is 0.94 eV and its dE/dP is −197.1 meV per GPa.", "A slope of under 1 eV in the volume is within the method's error, so even its sign is unsure.", "The remaining notes are on the crystal's structure and ground state.", "The crystal's relaxation moved far from the starting structure."]}, "run_times": {"this_property": ["r²SCAN+rVV10 relaxation in a fixed cell, 11 runs (6 atoms, 240 k-points): from 12 s (1 step) to 56 s (7 steps) on 16 vCPUs (AMD EPYC), summing to 6.6 min.", "r²SCAN+rVV10 single point with band energies, 3 runs (6 atoms): from 18 s (60 k-points, bands at 109 k-points) to 21 s (54 k-points, bands at 108 k-points) on 4 vCPUs (AMD EPYC), summing to 57 s.", "Together these used 1.8 vCPU-hours."]}}